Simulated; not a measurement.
{"step": "Rh(CH2CHCH2)(CO)2* + O* → Rh(CO)2* + CH2CH(CH2)O*", "covered_by": "O*, 8 in the cell, or 7.5 a nm²", "face": "Rh(211)", "about": "Part of a network of reactions for the thermal atomic layer deposition of Rh on itself. The slab was cut from the crystal at rev-vdW-DF2's lattice (a = 3.811 Å), and is 8.4 Å thick, with its lowest 50% of atoms held. It has (111) terraces three atoms wide, between (100) steps. In rev-vdW-DF2's tests of this slab with Cl, CO and an adatom, a finer k-mesh than the energies' moved an energy of adsorption by up to 0.02 eV (1.3%), a wider cell (where the site was the same) by 0.006 eV (0.4%), and more held layers by 0.03 eV (1.7%), where the percentages are of those energies' mean size. The clean slab has no moment in rev-vdW-DF2, but r²SCAN+rVV10 has a magnetic state that is 2 meV an atom lower, which isn't used.", "method": "Plane-wave PAW DFT in our DFT code. rev-vdW-DF2 made the structures and vibrations, from starts that learned potentials proposed, and r²SCAN+rVV10, optB88-vdW and RPBE are single points on those structures. optB88-vdW is close kin to rev-vdW-DF2, so their agreement shows little. RPBE has no dispersion, so it binds large fragments too weakly, to the slab and to each other. A star marks what is adsorbed. Energies are electronic, with no zero-point energy unless they say so. PET-MAD ran with D3 dispersion. The slab is Rh72, with its lowest 36 atoms held, in a cell of 1.07 nm² by 25 Å, with a dipole correction. Its k-mesh is 2×2 shifted for structures and 3×3 for energies, which are extrapolated from a Gaussian smearing of 0.2 eV. Each energy had a search for lower electronic states. rev-vdW-DF2's also tested for a magnet, and the other methods have spin only where it found one. In a bond or a structure the slab's atoms are marked (s) and the layer's (l), and z is from the slab's highest atom under the layer alone. Atoms count as bonded within 1.22 times the sum of their covalent radii plus 0.1 Å, and hollows of different stacking aren't told apart. Wavenumbers are with the slab held still, so by the reduced mass the stretch of a bond to one of its atoms is too low, by up to about half where that atom is much the lighter. The layer is held still too, so the stretch of a heavy atom's bond to one of its light atoms can be several times too low. The layer's copies are spectators, and whatever the equation names is added to them. Every structure has that same count, which stay whole on the slab but are arranged anew, and its energy is taken against the layer alone, as its own search arranged it, which needn't be the lowest way. What is added can squeeze the spectators into the rest of a small cell, which can cost more than on a wide face at this coverage. Only a metal atom that is added, bare or in a complex, may bond to spectators, and not if one of its ligands is their like. Any other bond to one counts as another species, and so as another step. Whether such a layer would form, or last at a process's temperature, isn't tested here. Each reactant and product is at its lowest found, in a cell of its own with the whole layer. But Rh(CH2CHCH2)(CO)2* was sought by landing the free molecule, so a lower form may lie behind a barrier. A path may pass through such a form, and the values still count from the given one.", "the_layer_alone_in_rev-vdW-DF2": {"copies_by_their_bonds": {"O to 3 Rh": 8}}, "search": "The learned potential PET-MAD began 64 scans, tried tops in 96 further arrangements of the spectators, and refined the lowest. DFT tried 2 of its lowest paths, and a lower one may exist. Moves between sites, of the spectators too, are taken to be faster than the step.", "known_errors": ["Against 15 barriers of small molecules on Ru, Rh, Ir and NiAl, derived from measurements (three are those of functionals that match molecular beams, one of them RPBE), the mean absolute error was 0.41 eV (46% of the mean size) in rev-vdW-DF2, 0.50 (55%) in r²SCAN+rVV10, 0.35 (39%) in optB88-vdW and 0.16 (18%) in RPBE. On average rev-vdW-DF2 put the 7 from the gas 0.56 eV (77%) too low, the 5 splittings on the surface 0.29 eV (31%) too low and the 3 recombinations 0.28 eV (22%) too high. In rev-vdW-DF2, 29 differences between them of over 0.2 eV (0.87 on average) were 58% off, and 86% had the right sign. So rev-vdW-DF2 missed our pass mark (0.2 eV and 25%, with differences under 50% off and 85% right in sign). RPBE met it. Trends between faces are barely tested. No measured case had a halogen, a precursor or a large ligand, or was on Mo or a silicide.", "In all 26 whole reactions that were checked against tabulated enthalpies (of metal halides, carbonyls and RuO₄), all four methods put the way from the gaseous precursor to the film too far uphill, by a mean 1.6 to 1.9 eV a molecule (47% to 57% of the mean size). Their spread doesn't show this error, and how it's shared among the steps is unknown.", "That check is of clean faces. Among spectators only two values were checked, water's binding among O on Ru and CO's barrier to burning among O on Rh (with 0.44 of a layer, against the measured 0.5), and the mean absolute error was 0.18 eV (20% of the mean size) in rev-vdW-DF2, 0.33 (37%) in r²SCAN+rVV10, 0.18 (21%) in optB88-vdW and 0.27 (30%) in RPBE. These are too few for a pass.", "A lower arrangement may exist. A fragment that is no step's reactant has seldom had such a start.", "Of 161 random states and tops on covered faces, a search twice as long from another seed found one lower by over 0.1 eV for 29 (18%), by 1.12 eV at most, and only a higher one for 25. It found one for 1 of the 2 that had none.", "In 14 random cases with no spin in the narrower cells, VASP's r²SCAN+rVV10 gave the saddles' heights over their two ends within 0.008 eV of this program's on average (1.0% of their mean size), and 0.04 eV at worst."], "outcome": "The top is a saddle that was converged on DFT's forces, with a negative curvature along its mode. DFT relaxations from its two sides gave the structures before and after it. Those could stop at 0.05 eV/Å, so either may be a shelf and no true minimum. It's the highest point of a path of several stages, not all of which DFT followed.", "top_above_the_reactants_eV": {"covered": {"rev-vdW-DF2": 1.62, "r²SCAN+rVV10": 1.75, "optB88-vdW": 1.63, "RPBE": 1.87, "range": "0.25 eV, 15% of their mean size (0.13 eV without RPBE)"}, "clean": {"r²SCAN+rVV10": 2.46, "optB88-vdW": 2.32, "RPBE": 2.72}}, "rates": {"about": "By transition-state theory, at kT/h over the highest in free energy of the top and the two sides, with no tunnelling, diffusion or count of equivalent paths. Where two fragments meet, a constant is per site, and is to be multiplied by both coverages. The adsorbate's atoms vibrate harmonically on a rigid slab, with imaginary modes and those under 50 cm⁻¹ raised to that, which understates the entropy of what is loosely bound. They leave out the layer's own vibrations and the entropy of its arrangements. The products apart have no energy here, so no rise to them is counted.", "°C": [200, 300, 400], "forward": {"rev-vdW-DF2_zero_point_change_to_the_top_eV": -0.02, "rev-vdW-DF2_prefactor_over_the_top_at_300_°C_per_s": "1.7e+12", "log10_rate_constant_per_s": {"rev-vdW-DF2": [-4.8, -1.8, 0.3], "r²SCAN+rVV10": [-6.1, -2.9, -0.7], "optB88-vdW": [-4.9, -1.9, 0.2], "RPBE": [-7.4, -4.0, -1.6], "range": [2.6, 2.2, 1.9], "range_without_RPBE": [1.3, 1.1, 1.0]}}}, "in_rev-vdW-DF2": {"apart": {"Rh(CH2CHCH2)(CO)2*": "Rh to 5 Rh; C to 2 Rh; C to 1 Rh (×2)", "O*": "O to 3 Rh"}, "along_the_path": {"before": {"eV_against_the_top_on_the_structures_mesh": -0.06, "parting_Rh1–C7_Å": 2.12, "forming_C5–O14_Å": 1.44, "bonded": "Rh to 4 Rh; C to 1 Rh (×3); O to 2 Rh"}, "top": {"eV_against_the_top_on_the_structures_mesh": 0.0, "parting_Rh1–C7_Å": 2.23, "forming_C5–O14_Å": 1.44, "bonded": "Rh to 5 Rh; C to 1 Rh (×4); O to 2 Rh"}, "after": {"eV_against_the_top_on_the_structures_mesh": -0.48, "parting_Rh1–C7_Å": 3.31, "forming_C5–O14_Å": 1.46, "bonded": "Rh to 5 Rh; C to 1 Rh (×3); O to 2 Rh"}}, "at_the_top": {"bonds_to_the_slab_Å": {"Rh1–Rh(s)": [2.56, 2.6, 2.63, 3.01, 3.1], "C2–Rh(s)": [2.09], "C7–Rh(s)": [2.43], "C10–Rh(s)": [2.04], "C12–Rh(s)": [2.0], "O14–Rh(s)": [2.07, 2.08]}, "own_bonds_Å": {"C2–C5": 1.51, "Rh1–C7": 2.23, "C5–C7": 1.52, "Rh1–C10": 1.99, "C10–O11": 1.17, "Rh1–C12": 2.06, "C12–O13": 1.17, "C5–O14": 1.44}, "bader_charge_e": -0.54, "bader_charges_e": {"Rh1": 0.31, "C2": -0.08, "C5": 0.47, "C7": -0.25, "C10": 0.87, "O11": -1.04, "C12": 0.87, "O13": -1.05, "O14": -0.9}, "work_function_eV": {"the_layer_alone": 5.71, "with_it": 5.92}, "wavenumbers_cm-1": "109i 55 90 109 151 159 181 218 230 242 301 307 336 341 355 389 420 432 452 463 496 502 679 734 814 891 975 1053 1070 1107 1132 1223 1242 1325 1400 1839 1875 2678 2834 2918 2968 3039", "to_the_nearest_spectators_Å": ["H8–O(l) 2.45", "O11–O(l) 2.75", "C12–O(l) 2.81"], "structure_Å": "Rh1 0.00 0.00 0.72; C2 1.78 -3.00 1.78; H3 2.30 -3.83 2.29; H4 0.89 -2.70 2.35; C5 2.72 -1.86 1.45; H6 3.51 -1.79 2.23; C7 2.08 -0.48 1.36; H8 2.82 0.33 1.54; H9 1.40 -0.37 2.26; C10 0.40 1.88 1.23; O11 0.43 2.46 2.24; C12 -1.83 0.29 1.62; O13 -2.05 0.61 2.73; O14 3.43 -2.29 0.27; Rh(s) 0.33 -0.59 -1.74; Rh(s) 0.69 2.05 -0.78; Rh(s) 2.66 0.33 -0.85; Rh(s) -0.99 -2.24 -0.14; Rh(s) -2.92 -0.36 0.08; Rh(s) 1.08 -3.90 0.03; Rh(s) 2.43 -2.25 -1.55; Rh(s) 4.89 -1.29 -0.81; O(l) 4.37 2.20 1.28; O(l) 2.30 4.15 1.14; O(l) -2.75 -2.22 0.77"}}, "notes": ["Rh(CH2CHCH2)(CO)2* is bound differently on the clean face (Rh to 5 Rh; C to 2 Rh; H to 1 Rh; C to 1 Rh (×3)), so the two faces' values are of unlike states."], "doubts": ["Some of these results are doubtful; see the notes after them."], "notes_on_the_results": {"doubts": ["The new bond has already formed in the minimum before this top. DFT didn't follow the way there, so the barrier may be too low."]}, "run_times": ["a search for a fragment's layers with the learned potential PET-MAD (97 atoms): 5,657 s on 16 vCPUs (AMD EPYC).", "anneals by molecular dynamics, and relaxations with a learned potential, and not DFT (80 atoms): 47 s on one shared H100.", "relaxations with a learned potential, and not DFT (80 atoms): 1 s on one shared H100.", "rev-vdW-DF2 relaxation of a slab in our DFT code, 5 runs (80 atoms): 91 to 143 s each on 16 vCPUs (AMD EPYC, Intel Xeon).", "rev-vdW-DF2 single point on a slab in our DFT code, with a search for lower electronic states, 3 runs (80 to 94 atoms): 40 to 693 s each on 16 vCPUs (AMD EPYC, Intel Xeon).", "a search for a fragment's poses with the learned potential PET-MAD (85 atoms): 1,250 s on 16 vCPUs (AMD EPYC).", "a search for a step's saddles with the learned potential PET-MAD, 2 runs (86 to 94 atoms): 6,275 to 8,263 s each on 16 vCPUs (Intel Xeon).", "a search for a fragment's poses among spectators with the learned potential PET-MAD (93 atoms): 792 s on 16 vCPUs (AMD EPYC).", "rev-vdW-DF2 search for a saddle and its ends in our DFT code, with the learned potential PET-MAD choosing the steps (94 atoms): 1,431 s on 16 vCPUs (AMD EPYC).", "r²SCAN+rVV10 single point on a slab in our DFT code, with a search for lower electronic states, 2 runs (80 to 94 atoms): 245 to 391 s each on 16 vCPUs (AMD EPYC, Intel Xeon).", "optB88-vdW single point on a slab in our DFT code, with a search for lower electronic states, 2 runs (80 to 94 atoms): 71 to 72 s each on 16 vCPUs (AMD EPYC).", "RPBE single point on a slab in our DFT code, with a search for lower electronic states, 2 runs (80 to 94 atoms): 46 s each on 16 vCPUs (AMD EPYC).", "rev-vdW-DF2 force constants of an adsorbate by finite differences in our DFT code, 3 runs (94 atoms): 536 to 950 s each on 16 vCPUs (AMD EPYC, Intel Xeon)."]}